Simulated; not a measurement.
{"formula": "Cu3MnSe2S2", "space_group": "Cmm2", "property": "effective masses", "method": {"name": "r²SCAN without spin–orbit coupling or phonons, as the bare bands' conductivity masses, averaged over each edge's carriers at 300 K", "program": "The DFT code and BoltzTraP2 26.3.1", "known_error": "We have no test on magnets, whose masses depend strongly on the functional."}, "notes": ["A carrier's mass is the harmonic mean over directions.", "The distance to the next band is the least at one k-point, among the states within 0.1 eV of the edge.", "The masses are averaged over magnetic domains.", "The moments are held in their order, which a real crystal may have lost at 300 K. Another order, even of nearly the same energy, can halve or double a heavy mass.", "The remaining notes are on the crystal's structure and ground state.", "r²SCAN can choose the wrong magnetic order, or give one to a crystal that really has none."], "caution": "Some of these results are doubtful; see the notes after them.", "values": {"electron_mass_mₑ": 2.7, "electron_masses_by_direction_mₑ": {"along c": 2.0, "along b": 3.2, "along a": 3.4}, "electron_density_of_states_mass_mₑ": 6.6, "effective_density_of_conduction_states_at_300_K_per_cm3": 4.3e+20, "distance_to_the_next_conduction_band_of_its_spin_eV": 0.0, "hole_mass_mₑ": 0.78, "hole_masses_by_direction_mₑ": {"along c": 0.52, "along b": 1.0, "along a": 1.1}, "hole_density_of_states_mass_mₑ": 1.3, "effective_density_of_valence_states_at_300_K_per_cm3": 3.9e+19, "distance_to_the_next_valence_band_of_its_spin_eV": 0.09}, "structure": {"cell": {"a": 7.626, "b": 7.935, "c": 5.511}, "sites": [["Cu", "2a", 0, 0, 0], ["Cu", "4c", 0.25, 0.25, 0.4804], ["Mn", "2a", 0, 0, 0.4924], ["Se", "4d", 0.2503, 0, 0.7342], ["S", "4e", 0, 0.2244, 0.2602]], "relaxed_in": "r²SCAN", "starting_structure": "a calculated one, made by putting other elements into a structure from the Materials Project or the Crystallography Open Database and relaxing it with the learned potential PET-OMat"}, "ground_state": {"method": "r²SCAN", "program": "dft", "energy_above_hull_meV_per_atom": 45, "magnetic_order": "antiferromagnetic"}, "notes_on_the_results": {"notes": ["The gap of these bands, 0.12 eV, is well under HSE06's, 0.55, but HSE06 can overstate the gaps of such compounds, so either may be the nearer.", "The real crystal may be a metal, without these band edges.", "The magnetic cell is twice as large as the crystal's primitive cell. That folds the bands, so the next band can be the same one, brought from another wavevector.", "The remaining notes are on the crystal's structure and ground state.", "In its magnetic order, a distortion strains the crystal by up to 0.2%, which is averaged out in the structure that is given.", "Calculated moments can open a gap as narrow as this crystal's in one that is really a metal, as r²SCAN's do in TaSe₂, though a real gap may also be wider."]}, "run_times": {"this_property": ["r²SCAN single point with band energies, 6 runs (16 atoms, 320 k-points, spin-polarised): from 1.9 min (bands at 53 k-points) to 3.1 min (bands at 320 k-points) on 16 vCPUs (AMD EPYC), summing to 15 min.", "BoltzTraP2, band interpolation and Boltzmann transport (16 atoms, 16 bands, 633 irreducible k-points): 43 s on 4 vCPUs (AMD EPYC).", "Together these used 4.1 vCPU-hours."]}}